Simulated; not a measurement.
{"formula": "Cs2S2O6", "space_group": "P6_3mc", "property": "surface energy and band edges", "of": {"face": "(1 0 -1 0)", "termination": "Cs (out of CsS2), with O at 0.41 Å, 2 O at 1.13 Å, 2 S (out of CsS2) at 1.83 Å and 2 O at 2.54 Å beneath it as cut"}, "method": {"name": "r²SCAN on a slab, with HSE06 for the band edges that are marked so", "program": "dft", "known_error": "In our tests on ten faces, ionisation energies were on average 0.4 eV off in HSE06 and 0.8 in r²SCAN, and up to 1.1 and 1.7 too low (MgO), and seven faces' affinities 0.3 and 0.4 eV off on average, and up to 0.9 and 1.2; the surface energy is untested."}, "notes": ["The cut isn't flat, but goes round some atoms.", "The cut breaks 24.3 Cs–O (3.16 to 3.80 Å) bonds per nm², for the two new faces together.", "The slab is bare and stoichiometric. A learned potential (PET-OMat) chose its cut and starting positions, from which r²SCAN relaxed it, with its middle held. A reconstruction may have been missed.", "The remaining notes are on the crystal's structure and ground state.", "The gap in r²SCAN is typically 20 to 30% too narrow, by our tests."], "caution": "Some of these results are doubtful; see the notes after them.", "values": {"surface_energy_J_per_m2": 0.18, "ionisation_energy_eV": 5.82, "electron_affinity_eV": -0.3, "ionisation_energy_hse06_eV": 6.5, "electron_affinity_hse06_eV": -0.46, "tensile_surface_stress_averaged_over_directions_N_per_m": 0.2, "outer_atoms_move_out_from_slab_middle_A": {"Cs": -0.07}}, "structure": {"cell": {"a": 6.349, "c": 11.672}, "sites": [["Cs", "2a", 0, 0, 0], ["Cs", "2b", "1/3", "2/3", 0.2395], ["S", "2b", "1/3", "2/3", 0.7207], ["S", "2b", "1/3", "2/3", 0.9053], ["O", "6c", 0.2044, 0.7956, 0.6909], ["O", "6c", 0.4619, 0.5381, 0.9376]], "relaxed_in": "r²SCAN", "starting_structure": "a measured one from the Crystallography Open Database", "slab": {"atoms": 60, "thickness_A": 16.5, "surface_cell": {"a": 6.35, "b": 11.67, "gamma": 90.0}}}, "ground_state": {"method": "r²SCAN", "program": "dft", "energy_above_hull_meV_per_atom": 18, "magnetic_order": "none"}, "notes_on_the_results": {"notes": ["Those differ slightly, which adds to the error of any difference between the runs, and can by itself fail a check.", "The gap is wider than any in our tests, so the band edges may be off by more than in those.", "Another cut of this face gives 0.2 J/m²."]}, "run_times": {"this_property": ["The learned potential PET-OMat, first guess at the structure, which DFT may not use (20 atoms): 15 s on 4 vCPUs (AMD EPYC).", "The learned potential PET-OMat, screening and relaxations of candidate slabs, 5 runs (at most 128 atoms): from 1.8 min (1 face) to 15 min (12 faces) on 16 vCPUs (AMD EPYC), summing to 32 min.", "r²SCAN relaxation in a fixed cell, 6 runs (cell with vacuum): from 37 s (40 atoms, 6 k-points, 7 steps) to 1.8 min (120 atoms, 4 k-points, 6 steps) on 16 vCPUs (AMD EPYC), summing to 5.8 min.", "r²SCAN single point, 22 runs: from 10 s (40 atoms, 24 k-points) to 10 min (200 atoms, 20 k-points, cell with vacuum) on 16 vCPUs (AMD EPYC), summing to 44 min.", "r²SCAN single point, 8 runs: from 8 s (20 atoms, 48 k-points) to 59 s (40 atoms, 20 k-points) on 4 vCPUs, summing to 3.5 min.", "r²SCAN single point (200 atoms, 25 k-points, cell with vacuum): 8.9 min on 32 vCPUs (AMD EPYC).", "r²SCAN single point with band energies, 3 runs (cell with vacuum): from 55 s (60 atoms, 8 k-points, bands at 14 k-points) to 2.8 min (120 atoms, 4 k-points, bands at 12 k-points) on 16 vCPUs (AMD EPYC), summing to 4.8 min.", "r²SCAN single point with band energies, 2 runs (20 atoms, bands at 1 k-point): 10 s (18 k-points) and 10 s (32 k-points) on 4 vCPUs (AMD EPYC).", "HSE06 single point (20 atoms, 18 k-points): 11 s on 16 vCPUs (AMD EPYC).", "HSE06 single point, 3 runs (4 k-points, cell with vacuum): from 40 s (40 atoms) to 4.0 min (80 atoms) on 16 vCPUs (AMD EPYC), summing to 5.5 min.", "r²SCAN single point (40 atoms, 16 k-points, cell with vacuum): 1.7 min on 4 vCPUs (Intel Xeon).", "r²SCAN single point (40 atoms, 81 k-points, cell with vacuum): 53 s on 16 vCPUs (AMD EPYC).", "Together these used 30 vCPU-hours.", "These runs were for 9 cuts of its faces together."]}}